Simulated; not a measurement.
{"formula": "Co2SbBr8", "space_group": "C2/m", "property": "band gap", "method": {"name": "HSE06, without phonons or spin–orbit coupling, but for the values that name the coupling", "program": "dft", "known_error": "In our tests on 44 magnetic insulators of 3d metals, HSE06 missed the measured gap, mostly an edge of absorption, by 0.7 eV on average, and was usually too wide."}, "notes": ["Whether the gap is direct is judged in the zone of the magnetic cell, which is twice as large as the crystal's primitive cell and folds its bands.", "HSE06 can hold up moments and open a false gap in a compound that is really a metal, as many with one d electron or a mixed valence are.", "That is with the moments along c, and is only an estimate, since a magnet's band edges may be other states in the two methods.", "The remaining notes are on the crystal's structure and ground state.", "r²SCAN+U+rVV10 can choose the wrong magnetic order, or give one to a crystal that really has none."], "caution": "The crystal's structure or ground state is in some doubt; see the notes after the results.", "structure": {"cell": {"a": 13.662, "b": 7.642, "c": 6.451, "beta": 90.64}, "sites": [["Co", "4i", 0.1719, 0, 0.5883], ["Sb", "2a", 0, 0, 0], ["Br", "4i", 0.1753, 0, 0.2126], ["Br", "4i", 0.3368, 0, 0.6804], ["Br", "8j", 0.0787, 0.242, 0.7408]], "relaxed_in": "r²SCAN+U+rVV10 (U = 2.3 eV on Co)", "starting_structure": "a calculated one from the Alexandria database"}, "values": {"band_gap_eV": 0.51, "gap_type": "indirect", "least_direct_gap_eV": 0.64, "band_gap_with_spin_orbit_eV": 0.51, "sizes_of_the_largest_moments_within_atomic_spheres_μB": {"Co": 2.59, "Br": 0.13, "Sb": 0.11}}, "ground_state": {"method": "r²SCAN+U+rVV10", "program": "dft", "energy_above_hull_meV_per_atom": 95, "band_gap_eV": 0.18, "band_gap_with_spin_orbit_eV": 0.18, "magnetic_order": "antiferromagnetic"}, "notes_on_the_results": {"notes": ["Spin–orbit coupling doesn't change the gap in r²SCAN+U+rVV10 on this structure, and so is taken not to change HSE06's.", "The coupling changes the ground state's gap by at most a third, and on average narrows its direct gaps by under a third of the least one, so the bands are taken not to be inverted by it.", "The remaining notes are on the crystal's structure and ground state.", "The crystal's relaxation moved far from the starting structure."]}, "run_times": {"this_property": ["HSE06 single point with band energies, 4 runs (22 atoms, 16 k-points, spin-polarised): from 41 s (bands at 6 k-points) to 75 s (bands at 10 k-points) on 32 vCPUs, summing to 3.6 min.", "PBEsol+U single point, 2 runs (22 atoms, 4 k-points, spin-polarised): 6 to 7 s each on 4 vCPUs (AMD EPYC).", "PBEsol+U search for the lowest filling of the orbitals (22 atoms, 4 k-points, spin-polarised, light settings): 25 s on 4 vCPUs (AMD EPYC).", "Together these used 2.0 vCPU-hours."]}}